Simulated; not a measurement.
{"what": "The least recoil energy that knocks SiCl off a surface, as in sputtering and in the ion step of plasma atomic layer etching", "surface": "a rearranged form of amorphous SiO₂ with free OH, then modified (added HCl: 1 in the cell, or 0.7 per nm²)", "kick": "It's given to the group SiCl, led by its Si, along the outward normal. All its atoms get the same velocity, whereas a real collision usually hits one. Of a recoil of the Si alone, only 44% would be the motion of the group as a whole, so its threshold could be quite different.", "series": "Other records change the material, its ending, the modifier, its coverage, the kicked atoms or the angle.", "method": "Born–Oppenheimer molecular dynamics in plane-wave PAW DFT, with r²SCAN in VASP, a cutoff of 400 eV and no dipole correction. It has Γ alone, Gaussian smearing of 0.08 eV, whose free energy it follows, and the PAW files Cl, H, O and Si.", "search": "The kicked atoms are given one common velocity, and the rest start still, at 0 K. Velocity Verlet moves them on VASP's forces, with no thermostat and a time step that keeps each move under about 0.1 Å. As bonds stretch, the electrons are solved again from spin-polarised starts, and a lower state is taken. A trial near the threshold then goes back to about where that state became the lower. The energy that it still gains is added to the outward motion of the kicked atoms and their ligands. A trial ends once the leading atom has turned back, or has come clear, with whatever it carries, by 2.5 Å more than the covalent radii's sum and at least 4 Å, or by 0.8 Å less once it's over the whole slab and pulled by under 0.2 eV/Å. One that does neither in 1.6 ps or 700 steps, or that nears the slab's next image, counts as not leaving. One that is clear counts as leaving if it has energy to spare. That is its kinetic energy along the normal, less the binding that remains and the numerical drift of the total energy, of which a hot molecule, or one with atoms that weren't kicked, is charged only its rise's share. The binding comes from the slab and the fragment calculated apart, each neutral and as it stands. Kicks are tried until one that takes it off and one that doesn't lie within 6%. That assumes that a stronger kick never does less, which can fail where the atom runs into others or can take them with it. Where that seemed likely, a weaker kick was tried too.", "limits": "This is one site and one direction, and counts only the first flight. What leaves is taken to be neutral, and the electrons stay in their lowest state that was found. Their total spin is free to change, which a real flight may be too quick for, and would then cost more. There are no vibrations, which would spread the threshold, and no spin–orbit coupling, which would lower it for a heavy open-shell atom. It isn't the ion energy at which sputtering begins, since an ion passes on only part of its energy, and that has to be turned outwards.", "check_against_measurements": "Three thresholds in r²SCAN were checked against electron-beam damage. A threshold's largest part is the energy to free an atom, which was checked by 24 elements' cohesive energies, without zero-point or spin–orbit terms. In r²SCAN those are a mean of 0.36 eV (6%) off, and the differences between elements 0.51 eV (25%), of which 94% have the right sign. The three thresholds meet the marks that were set beforehand, and those differences miss theirs, of 20%. Neither check has a surface of this sort, so it's unchecked.", "slab": "ClH₉O₅₈Si₂₉, over 145 Å². The slab was cut from a glass that the learned potential PET-MAD-S 1.6 quenched from the melt, and that r²SCAN+rVV10 relaxed to zero stress. Its lower part is held, and the cut bonds there are capped with H or OH. That potential chose which silanols to condense, and annealed the top, and r²SCAN+rVV10 then chose among several forms. This is one patch of 1.5 nm² of one glass, whose sites differ from each other and from other patches'. It has strained small rings, and hollows about 5 Å deep. Its two silanols are a vicinal pair, with no hydrogen bond. One top Si is strongly flattened, and may be unusually reactive. All that, and any count in its name, describes the surface as it was first made. A further search with nothing added, on learned potentials and then in DFT, found a rearranged form, which is the start here. Its energy against the first, in eV a cell, is -2.41 in r²SCAN+rVV10, -2.19 in RPBE and -2.13 in rev-vdW-DF2. Back bonds broken: 4 Si–O. New ones: 4 Si–O. Pairs of tetrahedra that share an edge, which may be unusually reactive: 1, against 0 at first. A real surface needn't have this form. The modified layer is the lowest, in r²SCAN+rVV10 in our DFT code, of those that learned potentials proposed after 3,380 trial structures. A plasma leaves a layer that is less ordered, and often thicker. Its lattice is r²SCAN+rVV10's, from our DFT code. Its free atoms were relaxed in r²SCAN in VASP, to a largest force of 0.03 eV/Å.", "threshold_in_r²SCAN": {"eV": 36.8, "between_eV": [35.88, 37.65], "found": "as the middle of those two kicks, to within 2.4%", "the_Si_leaves_just_above_it_as": "SiO"}, "doubts": ["Some of these results are doubtful; see the notes after them."], "the_kicked_atoms": {"about": "In r²SCAN, before the kick. Bonds are judged by distance, up to 1.25 times the covalent radii's sum, but none is counted between a compound's cations, and only one for an H on a non-metal. Bader's charges scatter by about 0.1 e between like atoms.", "kicked_mass_Da": 63.5, "depth_of_the_Si_under_the_highest_atom_Å": 1.54, "bonds_to_the_rest_Å": {"Si–O": [1.61, 1.65, 1.65]}, "bonds_within_the_group_Å": {"Si–Cl": [2.02]}, "in_the_way": "Going straight, a kicked Si would pass 1.45 Å from O 77. They're 1.61 Å apart at rest, and their covalent radii sum to 1.77. That atom is carried off too.", "Bader_charges_e": {"the_kicked_Si": 3.15, "the_whole_group": 2.4, "mean_of_the_atoms_that_hold_it": {"O": -1.61}}, "the_slab's_gap_on_these_k_points_eV": 6.35}, "frozen_removal_energy": {"about": "The energy to take the kicked atoms far away with every atom frozen, theirs and the slab's, as single points on the r²SCAN structure. The slab and the free atoms are each neutral, and each the lowest that a few starting spins led to. The other methods start from r²SCAN's electronic states, and only rVV10 has long-range dispersion. Nothing relaxes, so it's more than a desorption energy.", "eV": {"r²SCAN": 15.34, "r²SCAN+rVV10": 15.53, "PBEsol": 15.67, "RPBE": 14.03, "HSE06": 15.18}, "the_methods": "agree that it costs energy", "spread_eV": 1.64, "spread_%_of_r²SCAN's": 10.7, "moments_in_r²SCAN_μB": {"free SiCl": 1, "the slab that is left": 1.0}}, "trials_in_r²SCAN": [{"kick_eV": 21.77, "outcome": "the Si turned back", "kicked_atoms_that_tore_off_the_Si": ["Cl"], "others_that_flew_clear_and_were_taken_out": ["Cl, with 4.06 eV along the normal"], "after_fs": 84, "steps_calculated": 69, "highest_rise_of_the_group's_centre_Å": 3.9, "gained_by_changes_of_spin_state_eV": 0.01, "drift_of_the_total_energy_%_of_the_kick": 0.7}, {"kick_eV": 27.21, "outcome": "the Si turned back", "kicked_atoms_that_tore_off_the_Si": ["Cl"], "others_that_flew_clear_and_were_taken_out": ["Cl, with 8.58 eV along the normal"], "after_fs": 83, "steps_calculated": 74, "highest_rise_of_the_group's_centre_Å": 3.79, "gained_by_changes_of_spin_state_eV": 0.04, "drift_of_the_total_energy_%_of_the_kick": 0.5}, {"kick_eV": 34.01, "outcome": "the Si turned back", "kicked_atoms_that_tore_off_the_Si": ["Cl"], "others_that_flew_clear_and_were_taken_out": ["Cl, with 14.1 eV along the normal"], "after_fs": 78, "steps_calculated": 80, "highest_rise_of_the_group's_centre_Å": 4.05, "gained_by_changes_of_spin_state_eV": 0.02, "drift_of_the_total_energy_%_of_the_kick": 0.6}, {"kick_eV": 35.88, "outcome": "the Si turned back", "kicked_atoms_that_tore_off_the_Si": ["Cl"], "others_that_flew_clear_and_were_taken_out": ["Cl, with 15.3 eV along the normal"], "after_fs": 121, "steps_calculated": 110, "highest_rise_of_the_group's_centre_Å": 4.23, "gained_by_changes_of_spin_state_eV": 0.02, "drift_of_the_total_energy_%_of_the_kick": 0.2}, {"kick_eV": 37.65, "outcome": "SiO leaves", "kicked_atoms_that_tore_off_the_Si": ["Cl"], "others_that_flew_clear_and_were_taken_out": ["Cl, with 16.39 eV along the normal"], "after_fs": 136, "steps_calculated": 115, "highest_rise_of_the_group's_centre_Å": 4.69, "kinetic_energy_along_the_normal_eV": 0.7, "binding_that_remains_eV": 0.1, "spare_eV": 0.61, "gained_by_changes_of_spin_state_eV": 0.01, "drift_of_the_total_energy_%_of_the_kick": -0.1}, {"kick_eV": 39.5, "outcome": "SiO leaves", "kicked_atoms_that_tore_off_the_Si": ["Cl"], "others_that_flew_clear_and_were_taken_out": ["Cl, with 17.49 eV along the normal"], "after_fs": 98, "steps_calculated": 91, "highest_rise_of_the_group's_centre_Å": 4.63, "kinetic_energy_along_the_normal_eV": 1.77, "binding_that_remains_eV": 0.11, "spare_eV": 1.58, "gained_by_changes_of_spin_state_eV": 0.05, "drift_of_the_total_energy_%_of_the_kick": 0.4}, {"kick_eV": 43.49, "outcome": "SiO leaves", "kicked_atoms_that_tore_off_the_Si": ["Cl"], "others_that_flew_clear_and_were_taken_out": ["Cl, with 19.65 eV along the normal"], "after_fs": 82, "steps_calculated": 89, "highest_rise_of_the_group's_centre_Å": 4.76, "kinetic_energy_along_the_normal_eV": 3.55, "binding_that_remains_eV": 0.07, "spare_eV": 3.43, "gained_by_changes_of_spin_state_eV": 0.05, "drift_of_the_total_energy_%_of_the_kick": 0.2}, {"kick_eV": 52.72, "outcome": "SiCl leaves, and is so stretched that it may come apart", "after_fs": 65, "steps_calculated": 84, "highest_rise_of_the_group's_centre_Å": 6.67, "kinetic_energy_along_the_normal_eV": 28.26, "binding_that_remains_eV": 0.25, "spare_eV": 27.91, "gained_by_changes_of_spin_state_eV": 0.05, "drift_of_the_total_energy_%_of_the_kick": 0.2}], "the_slowest_flight_that_left": {"about": "In r²SCAN, after the kick of 37.65 eV. The rise, the kinetic energy and the pull are along the normal, for the centre of mass of the kicked atoms with any ligands that hung on them, less any that have broken away. Their moment is that within the PAW spheres, which hold only part of it.", "columns": ["fs", "rise_Å", "kinetic_energy_eV", "the_cell's_potential_energy_eV", "pull_back_eV_per_Å", "moment_μB"], "rows": [[5.06, 0.53, 34.86, 2.63, 8.01, 0.0], [10.15, 1.04, 30.67, 5.92, 8.48, 0.0], [15.3, 1.52, 26.88, 8.59, 6.66, 0.21], [21.39, 2.05, 23.56, 10.51, 6.06, 0.38], [27.61, 2.56, 20.48, 12.11, 6.04, 0.5], [33.99, 3.05, 17.68, 13.32, 5.25, 0.55], [40.5, 3.51, 15.86, 14.27, 2.25, 0.61], [48.02, 4.03, 15.51, 15.65, 0.16, 0.63], [122.97, 4.5, 0.24, 16.89, 0.83, 0.0]], "hardest_pull_eV_per_Å": 8.57, "at_a_rise_of_Å": 1.2, "as_SiO_comes_clear": {"angle_from_the_normal_deg": 44, "kinetic_energy_of_its_sideways_motion_eV": 0.68, "kinetic_energy_of_its_rotation_and_vibration_eV": 0.18, "kinetic_energy_of_the_slab_eV": 2.52, "largest_move_of_an_atom_of_the_slab_Å": 1.41}}, "tests_of_the_method": {"The frozen removal energy in r²SCAN on a shifted 2×2 mesh": {"eV": 15.34, "difference_eV": 0.0, "difference_%": 0.0}}, "structure": {"about": "In Å, with atoms counted from 0.", "cell": [[12.048, 0.0, 0.0], [-0.184, 12.041, 0.0], [0.0, 0.0, 24.2]], "symbols": ["O", "Si", "Si", "Si", "O", "Si", "O", "O", "O", "O", "O", "O", "O", "O", "O", "O", "Si", "Si", "Si", "Si", "Si", "O", "O", "O", "O", "O", "H", "H", "O", "O", "H", "H", "H", "H", "Si", "Si", "O", "O", "O", "O", "Si", "O", "O", "Si", "O", "Si", "O", "Si", "O", "Si", "Si", "Si", "O", "O", "O", "Si", "Si", "O", "Si", "O", "Si", "Si", "Si", "Si", "O", "O", "O", "O", "Si", "Si", "Si", "Si", "O", "O", "O", "O", "O", "O", "O", "O", "O", "O", "O", "O", "O", "O", "O", "O", "O", "O", "O", "O", "O", "Cl", "H", "H", "H"], "positions": [[8.161, 3.645, 3.092], [6.606, 3.958, 3.436], [6.571, 8.685, 3.449], [0.771, 0.764, 3.654], [7.192, 10.182, 3.744], [9.444, 3.98, 4.027], [5.076, 8.57, 4.086], [7.549, 7.546, 4.092], [5.941, 2.668, 4.148], [2.237, 0.405, 4.21], [6.488, 5.182, 4.481], [9.145, 0.083, 4.704], [11.695, 0.874, 4.784], [9.067, 5.368, 4.81], [3.884, 10.753, 4.875], [9.703, 2.679, 4.951], [7.654, 6.183, 4.968], [7.948, 10.878, 5.0], [10.2, 1.178, 5.301], [4.285, 9.267, 5.312], [3.326, 0.06, 5.346], [8.806, 9.659, 5.647], [2.968, 8.441, 5.835], [6.863, 11.426, 6.101], [5.329, 9.28, 6.562], [2.308, 11.819, 6.685], [5.891, 4.253, 2.189], [6.495, 8.504, 2.0], [0.771, 2.226, 2.933], [0.269, 11.59, 2.618], [10.634, 4.226, 3.212], [2.94, 4.14, 3.884], [1.397, 2.37, 2.221], [11.44, 11.547, 2.236], [2.817, 4.263, 5.37], [5.297, 2.574, 5.646], [4.483, 1.164, 5.667], [2.816, 5.86, 5.552], [4.206, 3.706, 5.973], [7.419, 6.573, 6.503], [2.824, 7.036, 6.639], [6.474, 2.934, 6.725], [10.272, 0.98, 6.895], [9.433, 9.718, 7.139], [11.037, 9.897, 7.22], [1.22, 3.174, 7.827], [9.019, 8.329, 7.811], [7.262, 11.631, 7.67], [9.078, 3.117, 7.674], [5.082, 8.359, 7.906], [7.863, 7.221, 7.898], [7.517, 2.725, 7.943], [1.463, 6.819, 7.493], [7.447, 1.122, 8.125], [8.712, 10.949, 7.899], [2.095, 0.213, 8.202], [11.805, 10.205, 8.618], [6.289, 10.89, 8.721], [0.974, 6.037, 8.837], [0.947, 9.151, 8.936], [3.685, 10.32, 10.002], [6.689, -1.138, 10.343], [1.396, 8.502, 10.375], [10.647, 8.849, 11.014], [4.173, 7.04, 7.566], [10.699, 9.947, 9.791], [8.596, 6.116, 8.795], [1.616, 3.555, 6.269], [10.272, 2.072, 8.09], [8.138, 3.858, 10.671], [9.936, 6.054, 9.72], [9.038, 1.013, 10.865], [11.695, 2.836, 8.04], [2.96, 11.573, 9.251], [4.243, 9.207, 8.973], [7.447, -2.484, 10.893], [6.501, 7.854, 8.537], [8.5, 2.458, 11.384], [2.061, 1.846, 8.292], [7.23, 3.52, 9.335], [-0.659, 5.982, 8.973], [0.606, -0.359, 8.551], [10.028, 0.365, 11.943], [9.983, 7.411, 10.619], [1.521, 4.498, 8.747], [9.892, 1.351, 9.492], [1.626, 6.907, 10.073], [12.208, 8.627, 11.429], [7.693, 0.068, 10.716], [9.566, 4.661, 10.491], [4.949, 10.902, 10.87], [2.637, 9.423, 10.896], [9.778, 9.514, 12.209], [6.956, 4.976, 11.875], [8.816, 9.458, 12.04], [7.108, -3.33, 10.568], [10.041, -0.593, 12.113]], "held_atoms": [0, 1, 2, 3, 4, 5, 6, 7, 8, 9, 10, 11, 12, 13, 14, 15, 16, 17, 18, 19, 20, 21, 22, 23, 24, 25, 26, 27, 28, 29, 30, 31, 32, 33], "kicked_atoms": [69, 93], "direction_of_the_kick": [0, 0, 1], "moves_of_over_0.2_Å_by_the_end_of_the_trial_at_37.65_eV": {"O 37": [-0.25, -0.03, 0.15], "O 39": [0.12, -0.24, 0.09], "O 41": [0.01, -0.24, -0.17], "Si 45": [-0.21, 0.03, 0.12], "O 46": [0.03, -0.25, -0.13], "O 48": [-0.36, 0.24, 0.19], "Si 50": [0.04, -0.2, 0.11], "Si 51": [-0.31, -0.02, 0.05], "O 52": [-0.08, 0.06, 0.21], "O 53": [0.33, 0.0, 0.0], "O 54": [-0.1, -0.25, 0.09], "O 57": [-0.06, 0.34, 0.13], "Si 58": [-0.03, 0.04, 0.23], "Si 61": [-0.1, 0.26, 0.1], "Si 63": [0.06, 0.53, 0.09], "O 64": [-0.23, 0.12, 0.17], "O 65": [0.09, 0.58, 0.15], "O 66": [-0.03, 0.15, 0.51], "Si 68": [-0.29, 0.21, -0.05], "Si 69": [2.14, -0.89, 4.69], "Si 70": [0.07, 0.45, 0.43], "O 72": [-0.24, 0.15, 0.11], "O 74": [0.24, 0.11, 0.08], "O 75": [0.14, 0.49, 0.25], "O 76": [-0.02, -0.15, -0.14], "O 77": [0.77, -0.49, 3.51], "O 79": [-1.05, -0.32, -0.28], "O 80": [-0.02, 0.34, 0.24], "O 81": [-0.02, 0.01, -0.21], "O 82": [-0.16, 0.23, 0.11], "O 83": [-0.11, 0.66, 0.07], "O 84": [-0.15, 0.01, 0.16], "O 85": [-0.2, 0.11, -0.05], "O 86": [0.06, 0.04, 0.2], "O 87": [0.0, 0.3, 0.04], "O 88": [-0.19, 0.38, 0.05], "O 89": [0.57, 0.85, 0.97], "O 92": [0.21, 0.55, 0.21], "Cl 93": [0.25, -0.27, 5.29], "H 94": [0.3, 0.32, 0.66], "H 95": [0.29, 0.4, 0.42], "H 96": [-0.03, 0.25, 0.27]}}, "notes_on_the_results": {"doubts": ["A kick of 21.77 eV already tears Cl off the Si, which stays. So the kick that the Si needs doesn't show how strongly it's held."]}, "run_times": ["r²SCAN relaxation in VASP (97 atoms): 1,068 s on 16 vCPUs (AMD EPYC).", "single point in VASP (r²SCAN), 8 runs (94 to 97 atoms): 95 to 2,348 s each on 16 vCPUs (AMD EPYC, Intel Xeon).", "single points of a free atom or molecule in VASP, in several spin states (r²SCAN), 5 runs (2 atoms): 37 to 58 s each on 16 vCPUs (AMD EPYC, Intel Xeon).", "a leg of a r²SCAN trajectory in VASP, 40 runs (97 atoms): 473 to 7,087 s each on 16 vCPUs (AMD EPYC, Intel Xeon).", "single points in VASP (r²SCAN, r²SCAN+rVV10, PBEsol, RPBE), 2 runs (95 to 97 atoms): 228 to 510 s each on 16 vCPUs (AMD EPYC).", "single points of a free atom or molecule in VASP, in several spin states (r²SCAN, r²SCAN+rVV10, PBEsol, RPBE) (2 atoms): 60 s on 16 vCPUs (Intel Xeon).", "r²SCAN single point in VASP, with Bader's charges by critic2 (97 atoms): 188 s on 16 vCPUs (AMD EPYC).", "single points in VASP (r²SCAN, HSE06), 2 runs (95 to 97 atoms): 666 to 1,213 s each on 16 vCPUs (AMD EPYC).", "single points of a free atom or molecule in VASP, in several spin states (r²SCAN, HSE06) (2 atoms): 64 s on 16 vCPUs (AMD EPYC)."]}